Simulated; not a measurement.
{"formula": "Ag3Ga", "space_group": "P-6m2", "property": "optical response and colour of a metal", "method": {"name": "r²SCAN", "program": "dft", "known_error": "In our tests on 21 metals, its reflectance near 633 nm missed the measured one by 4 percentage points in the median, but by 19 to 28 in copper, TiN and AuAl₂, and in an earlier test by 38 in VN."}, "notes": ["The spectrum is that of independent particles, without local fields or spin–orbit coupling. The free electrons' damping isn't calculated, but taken as 0.1 eV. The transitions between bands are smeared by 0.1 eV, and their lifetimes, which would smooth peaks and dips, are left out.", "A reflectance is a flat surface's at normal incidence, and the colour is that of its mirror reflection in daylight. They and ε are means over polarisations. The film is free-standing and has that mean ε, and the sunlight is AM1.5G. The sphere is far smaller than the wavelength, and a value for a range is a mean over photon energy.", "r²SCAN puts the filled d bands of Ag too high, so any transitions from them begin too low, in a true metal by some tenths of an eV.", "The lowest plasmon is taken as the first energy at which ε₁ rises through zero with an ε₂ under 2, or under 5 if that zero is sharp. The strongest peak of energy loss can lie far higher. Over 8 eV ε₁ often grazes zero, so the plasmon can be many eV wide, and another zero could have counted. Its energy hasn't been tested against measurement."], "caution": "The crystal's structure or ground state is in some doubt; see the notes after the results.", "values": {"unscreened_plasma_energy_of_free_electrons_eV": 7.43, "least_unscreened_plasma_energy_over_polarisations_eV": 7.27, "polarisation_of_plasmon_and_onset": "none, as they are those of the mean ε", "lowest_plasmon_eV": 8.7, "interband_onset_eV": null, "reflectance_percent": {"450 nm": 72, "550 nm": 86, "633 nm": 88, "650 nm": 88}, "permittivity_at_633_nm": {"ε1": -25, "ε2": 9.4}, "interband_ε2": {"0.5 eV": 29, "0.75 eV": 65, "1 eV": 68, "1.25 eV": 41, "1.5 eV": 25, "2 eV": 8.0, "3 eV": 5.8, "5 eV": 3.7}, "plasmonic_quality_−ε1/ε2_at_633_nm": 2.7, "colour_CIELAB": {"L*": 93, "a*": 1, "b*": 10, "C*": 10}, "sunlight_absorbed_by_an_opaque_piece_percent": 17, "daylight_through_a_10_nm_film_percent": 34, "width_of_hyperbolic_range_eV": 0.0, "absorption_of_a_small_sphere_in_water_um2_per_um3": {"400 to 700 nm": 16, "700 to 1350 nm": 1.4}, "mean_interband_ε2_from_800_to_2500_nm": 49}, "structure": {"cell": {"a": 2.93, "c": 9.162}, "sites": [["Ag", "1a", 0, 0, 0], ["Ag", "2h", "1/3", "2/3", 0.2579], ["Ga", "1b", 0, 0, 0.5]], "relaxed_in": "r²SCAN", "starting_structure": "a calculated one from the Materials Project"}, "ground_state": {"method": "r²SCAN", "program": "dft", "energy_above_hull_meV_per_atom": 23, "magnetic_order": "none"}, "notes_on_the_results": {"notes": ["The free electrons' plasma energy is 7.43 eV (7.3 across c and 7.7 along c). With the transitions between bands, the lowest plasmon lies at 8.70 eV, where the mean ε₁ rises through zero and ε₂, with the free electrons' part, is 1.8.", "Up to 8 eV, the mean ε₂ of the transitions between bands has local peaks of 78 at 0.9 eV, 6.6 at 3.2 eV and 5.1 at 5.3 eV. It is already over 1 at 0.3 eV, the lowest energy that is looked at, so no onset is given. A clear window, in which it stays under 1 just above the plasmon, is looked for only where the plasmon lies under 5 eV.", "Between 0.5 and 5 eV, a small sphere of it in water absorbs with its most prominent peak at 4.48 eV, where its cross-section for each volume is 125 μm² per μm³ and ε is −2.9 + 3.2i for the polarisation that absorbs most. The sphere's plasmon needs ε₁ near −3.5 and a small ε₂.", "From 2.58 eV to 2.73 eV, ε₁ is negative for one polarisation and positive for another, and that is the widest of several such stretches. But to count as hyperbolic it has to be larger in size than ε₂ in both, and no such range is 0.05 eV wide. Within that stretch it comes nearest at 2.64 eV, where ε is −13 + 3.7i across c and 0.23 + 8.5i along c.", "The remaining notes are on the crystal's structure and ground state.", "Another structure of this formula, one built by analogy with a form of Ag₃Al, in space group R3, lies 23 meV per atom below the crystal."]}, "run_times": {"this_property": ["r²SCAN single point with independent-particle optics (4 atoms, 1,125 k-points, 57 bands, k·p interpolation between the k-points): 65 s on 4 vCPUs (Intel Xeon)."]}}